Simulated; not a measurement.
{"formula": "Cd2PtPuO6", "space_group": "C2/m", "property": "effective masses", "method": {"name": "r²SCAN without spin–orbit coupling or phonons, as the bare bands' conductivity masses, averaged over each edge's carriers at 300 K", "program": "The DFT code and BoltzTraP2 26.3.1", "known_error": "We have no test on magnets or on bands as narrow as its electrons', whose masses depend strongly on the functional, and whose real carriers often hop as small polarons."}, "notes": ["A carrier's mass is the harmonic mean over directions.", "The distance to the next band is the least at one k-point, among the states within 0.1 eV of the edge.", "The moments are held in their order, which a real crystal may have lost at 300 K. Another order, even of nearly the same energy, can halve or double a heavy mass.", "Values are capped at 50 mₑ. A heavier mass is only rough, and the interpolation's noise can make it far too light.", "In reality an actinide's 5f bands are much changed by spin–orbit coupling and by correlation, which are left out, so the figures for any edge that is made of them are only a rough guide.", "The remaining notes are on the crystal's structure and ground state.", "A partly filled 5f shell has several states in r²SCAN, and a calculation can end in one that is up to 0.1 eV per atom above the lowest, with another gap and another ranking of the magnetic orders.", "r²SCAN puts the filled 5f levels of plutonium too high and the empty ones too low, so the real gap may be much wider than r²SCAN's, as it was by 1.5 to 2 eV in our tests of three dioxides.", "With spin–orbit coupling a gap in r²SCAN is usually too narrow, so it needn't be nearer the real one than the gap without.", "r²SCAN can choose the wrong magnetic order, or give one to a crystal that really has none."], "caution": "Some of these results are doubtful; see the notes after them.", "structure": {"cell": {"a": 10.704, "b": 5.639, "c": 4.937, "beta": 113.27}, "sites": [["Cd", "4i", 0.2326, 0, 0.6907], ["Pt", "2a", 0, 0, 0], ["Pu", "2d", 0, 0.5, 0.5], ["O", "4i", 0.3342, 0, 0.1698], ["O", "8j", 0.0955, 0.2342, 0.317]], "relaxed_in": "r²SCAN", "starting_structure": "a calculated one from the Alexandria database"}, "values": {"electron_mass_mₑ": 30, "electron_masses_by_direction_mₑ": {"along b": 23, "at 20° from a": 25, "at 20° from the normal to the ab plane": "over 50"}, "electron_density_of_states_mass_mₑ": 21, "effective_density_of_conduction_states_at_300_K_per_cm3": 2.4e+21, "distance_to_the_next_conduction_band_of_its_spin_eV": 0.11, "hole_mass_mₑ": 2.6, "hole_masses_by_direction_mₑ": {"along b": 1.4, "along c": 2.2, "normal to the bc plane": "over 50"}, "hole_density_of_states_mass_mₑ": 6.4, "effective_density_of_valence_states_at_300_K_per_cm3": 4e+20, "distance_to_the_next_valence_band_of_its_spin_eV": 0.04}, "ground_state": {"method": "r²SCAN", "program": "dft", "energy_above_hull_meV_per_atom": 134, "magnetic_order": "antiferromagnetic"}, "notes_on_the_results": {"notes": ["Electrons: 23.1 mₑ along b, 24.8 at 20° from a and 56 at 20° from the normal to the ab plane, with a harmonic mean of 29.5. Their density-of-states mass, with all bands and valleys, is 20.7 mₑ. At the edge's own wavevector, the next band of its spin lies 0.19 eV higher. Among the states within 0.1 eV of the edge, that vertical distance falls to about 0.11 eV.", "Holes: 1.41 mₑ along b, 2.23 along c and 150 normal to the bc plane, with a harmonic mean of 2.58. Their density-of-states mass, with all bands and valleys, is 6.36 mₑ. At the edge's own wavevector, the next band of its spin lies 0.05 eV lower. Among the states within 0.1 eV of the edge, that vertical distance falls to about 0.04 eV.", "HSE06 puts a band edge in another valley, so the masses may differ from these.", "The gap of these bands, 0.72 eV, is well under HSE06's, 1.61, so their edges may be other states than the real ones, or have other shapes.", "The magnetic cell is twice as large as the crystal's primitive cell. That folds the bands, so the next band can be the same one, brought from another wavevector.", "The remaining notes are on the crystal's structure and ground state.", "The ground state's moments on plutonium are the spins alone, without the orbital moments that spin–orbit coupling brings. The real moments on plutonium, and their order, may be quite different, or they may vanish."]}, "run_times": {"this_property": ["r²SCAN single point with band energies, 6 runs (20 atoms, 160 k-points, spin-polarised): from 72 s (bands at 2 k-points) to 2.7 min (bands at 290 k-points) on 16 vCPUs, summing to 11 min.", "BoltzTraP2, band interpolation and Boltzmann transport (20 atoms, 14 bands, 583 irreducible k-points): 10 s on 4 vCPUs (AMD EPYC).", "Together these used 2.9 vCPU-hours."]}}